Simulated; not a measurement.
{"formula": "K8(H6TeO6)(P8O24)·2H2O", "space_group": "P-1", "property": "band gap", "method": {"name": "HSE06, without phonons or spin–orbit coupling, but for the values that name the coupling", "program": "dft"}, "notes": ["The change that spin–orbit coupling makes to the gap is from HSE06 made self-consistent with it.", "Coordinates of k are in the reciprocal axes of the conventional cell."], "caution": "The crystal's structure or ground state is in some doubt; see the notes after the results.", "values": {"band_gap_eV": 6.02, "gap_type": "indirect, but nearly direct", "valence_top_at": "zone-boundary point k = (0.5, 0, 0.5)", "conduction_bottom_at": "Γ", "least_direct_gap_eV": 6.04, "least_direct_gap_at": "Γ", "band_gap_with_spin_orbit_eV": 6.02, "least_direct_gap_with_spin_orbit_eV": 6.05}, "structure": {"cell": {"a": 7.539, "b": 10.64, "c": 11.283, "alpha": 66.97, "beta": 79.85, "gamma": 71.48}, "sites": [["K", "2i", 0.0778, 0.6179, 0.0218], ["K", "2i", 0.1594, 0.5871, 0.355], ["K", "2i", 0.2592, 0.1087, 0.5623], ["K", "2i", 0.3668, 0.0843, 0.151], ["H", "2i", 0.0496, 0.6597, 0.7096], ["H", "2i", 0.1501, 0.8903, 0.8366], ["H", "2i", 0.179, 0.1589, 0.84], ["H", "2i", 0.1597, 0.34, 0.2613], ["H", "2i", 0.3004, 0.8253, 0.0646], ["P", "2i", 0.2887, 0.805, 0.4669], ["P", "2i", 0.3721, 0.3202, 0.6713], ["P", "2i", 0.4313, 0.4209, 0.8652], ["P", "2i", 0.4353, 0.7191, 0.7207], ["Te", "1a", 0, 0, 0], ["O", "2i", 0.024, 0.9035, 0.8812], ["O", "2i", 0.0428, 0.1681, 0.8627], ["O", "2i", 0.0422, 0.3662, 0.2207], ["O", "2i", 0.1022, 0.8098, 0.4379], ["O", "2i", 0.2076, 0.3813, 0.5911], ["O", "2i", 0.264, 0.9308, 0.0254], ["O", "2i", 0.2956, 0.3657, 0.9697], ["O", "2i", 0.2944, 0.7315, 0.6222], ["O", "2i", 0.358, 0.9332, 0.4225], ["O", "2i", 0.3664, 0.8457, 0.76], ["O", "2i", 0.3631, 0.6478, 0.1223], ["O", "2i", 0.3666, 0.3195, 0.3299], ["O", "2i", 0.379, 0.4364, 0.7267], ["O", "2i", 0.3878, 0.5876, 0.8419], ["O", "2i", 0.3902, 0.1791, 0.7777], ["O", "2i", 0.4383, 0.6816, 0.4211]], "relaxed_in": "r²SCAN", "starting_structure": "a measured one from the Crystallography Open Database"}, "ground_state": {"method": "r²SCAN", "program": "dft", "energy_above_hull_meV_per_atom": 26, "band_gap_eV": 4.8, "band_gap_with_spin_orbit_eV": 4.81, "magnetic_order": "none"}, "notes_on_the_results": {"notes": ["The remaining notes are on the crystal's structure and ground state.", "Learned potentials relaxed some other structures of this formula and put them higher, and DFT didn't calculate them, so one may still be lower."], "on_the_method": {"known_error": "In our tests on 19 crystals other than halides to which it gave over 6 eV, HSE06 missed the measured gap, mostly an edge of absorption, by 0.65 eV on average, and was usually too narrow."}}, "run_times": {"this_property": ["HSE06 single point with band energies, 2 runs (59 atoms, 8 k-points): 37 s (bands at 1 k-point) and 59 s (bands at 4 k-points) on 32 vCPUs (AMD EPYC).", "HSE06+SOC single point with band energies (59 atoms, 8 k-points, bands at 1 k-point): 3.1 min on 32 vCPUs (AMD EPYC).", "Together these used 2.5 vCPU-hours."]}}